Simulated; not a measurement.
{"formula": "Mg3Zn2In2", "space_group": "C2/m", "property": "Bader charges", "method": {"name": "r²SCAN, with Bader's analysis of the density", "program": "our DFT code", "known_error": "In our tests on over 100 crystals, our DFT code's and VASP's mean charges of an element differed by 0.01 e in the median, and by about 0.3 e at most, in perchlorates, where our DFT code's match a calculation with all the electrons."}, "notes": ["A Bader charge is not an oxidation state: in a salt it's usually smaller, and in an alloy it also counts how the atoms share the space.", "Our own script averages the atoms' charges, and gives any maximum of the density on a bond between two like atoms of a non-metal or metalloid to those atoms.", "Electrons between the atoms, as in an electride, count as an atom's unless the density has a maximum there."], "structure": {"cell": {"a": 9.714, "b": 4.397, "c": 7.572, "beta": 115.6}, "sites": [["Mg", "2a", 0, 0, 0], ["Mg", "4i", 0.4864, 0, 0.2892], ["Zn", "4i", 0.223, 0, 0.3971], ["In", "4i", 0.2466, 0, 0.8221]], "relaxed_in": "r²SCAN", "starting_structure": "a calculated one from the Alexandria database"}, "values": {"mean_charges_e": {"Mg": 1.44, "Zn": -1.04, "In": -1.12}, "mean_basin_volumes_Å3": {"Mg": 8.0, "Zn": 26.0, "In": 34.8}}, "ground_state": {"method": "r²SCAN", "program": "our DFT code", "energy_above_hull_meV_per_atom": 98, "magnetic_order": "none"}, "run_times": {"this_property": ["Our DFT code, r²SCAN single point with Bader charges (7 atoms, 720 k-points): 10 s on 16 vCPUs (AMD EPYC)."]}}